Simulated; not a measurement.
{"material": "amorphous SiO₂/largely crystalline HfO₂ with an oxide layer of 75% Ca and 25% La", "family": "dipole layers between amorphous silica and largely crystalline hafnia", "design": {"dopant": "La", "codopant": "Ca", "share": 75}, "added_cations_1e14_per_cm2": {"Ca": 5.44, "La": 1.81}, "method": "Learned potentials made this structure. NEP89 quenched the two films, and PET-MAD relaxed them, and then, with every mass set to 25 u, melted the middle of the stack at 5000 K, held it at 3200 K for 4.5 ps, cooled it to 1400 K in 9 ps and then to 100 K, and relaxed it. r²SCAN at 500 eV (PAW, Γ point, dipole correction) then relaxed it for up to 12 steps, towards 0.12 eV/Å. Atoms tagged 0 stayed where the potentials put them, and those tagged 2 moved as one body. The undoped stacks' and crystalline oxides' values were calculated beforehand in the DFT code, with the same PAW files. A threshold shift is the vacuum step of a blank, which is the same stack with a layer of HfO₂, less this stack's.", "check_against_measurements": "This method missed its check: for six elements, differences between mean shifts were 0.32 V off, where 0.25 was allowed and predicting no change gives 0.44. That supports a large change's direction, and not its size. The other quantities are unchecked. No measured shift was compared for Ca.", "limits": "There is no silicon channel, gate metal or fixed charge, and the layer was put at the interface by hand. The potentials have no explicit long-range electrostatics. PET-MAD's energies favour large dipoles more than r²SCAN's do, so it probably exaggerates differences between layers. The slab's free faces can set its gap. The melt's height is fixed by an assumed volume for each oxide, which the added thickness mostly repeats.", "note": "This is one small glass. Its step scatters from glass to glass by 0.6 to 1.2 V, depending on the layer, so only the mean of many is a prediction. A state's shares are as the DFT code divides it among the atoms, and another division would give other shares.", "zero_of_the_shifts": "The blank only adds HfO₂ to HfO₂, which should shift nothing, yet its vacuum step lies 0.26 ± 0.05 V from that of the stack with no layer, for an unknown cause. So the zero of these shifts is unsure by about that much, and those from the blank were mostly more negative than the measured ones.", "threshold_shift_of_all_cells_V": {"mean": -0.811, "standard_error": 0.077, "cells": 128, "mean_from_the_stack_with_no_layer": -0.547}, "r2SCAN": {"vacuum_step_hafnia_less_silica_eV": -0.656, "slab_gap_eV": 3.43, "highest_filled_state_shares": {"O": 0.94, "Si": 0.02, "Hf": 0.0, "La": 0.01, "Ca": 0.03}, "lowest_empty_state_shares": {"O": 0.42, "Si": 0.0, "Hf": 0.57, "La": 0.0, "Ca": 0.01}, "threshold_shift_V": -1.729, "largest_force_left_eV_per_angstrom": 0.068, "dopants": {"Ca": {"effective_coordination_number": 5.22, "oxygen_bond_angstrom": 2.383, "share_of_its_oxygens_on_Si": 0.56, "share_of_its_oxygens_on_Hf": 0.56}, "La": {"effective_coordination_number": 6.39, "oxygen_bond_angstrom": 2.46, "share_of_its_oxygens_on_Si": 0.6, "share_of_its_oxygens_on_Hf": 0.53}}, "Si_O_Si_bridges": 40, "oxygens_on_one_Si": 16, "O_O_bonds": 0}, "structure_from_the_learned_potentials": {"cell_angstrom": [10.5, 10.5, 29.0], "elements": "O Si Si Si O O O Si O O O Si Si O Si O Si Si Si O Si O O Si O O O Si Si O O O O O Si O O Si O O Si O O O O Si O O Si O O O O Si O Si O O O Si Si O O Si O O O O O O O O Hf O O Hf O O O O Hf O O Hf Hf O Hf O O O Hf O Hf O O O O O Hf O Hf O O O Hf O O Hf O O Hf Hf O O Hf O O O O Hf Hf O O O O Hf O Hf O O Hf O O O Hf O O O Hf O Hf O O Hf O La O O Ca Ca O Ca La O Ca O Ca O Ca O O", "tags": "11100011111001000110111001011001110001011000001100101011000001110010000121212211121221122211111221212111221211112122221122111122221211222222112111111111111111111", "positions_angstrom": [[3.28, 1.861, 11.299], [3.661, 3.456, 11.431], [6.375, 7.315, 9.396], [1.159, 3.825, 6.142], [6.919, 7.622, 6.157], [6.469, 1.469, 6.379], [10.191, 3.934, 9.989], [9.487, 2.599, 10.624], [9.79, 2.514, 12.192], [8.777, 6.745, 14.989], [5.147, 8.037, 14.729], [8.874, 3.632, 6.467], [10.361, 4.846, 8.642], [10.072, 6.165, 12.702], [3.841, 4.795, 5.946], [1.033, 4.197, 7.728], [7.846, 0.888, 7.056], [7.284, 0.97, 10.161], [4.71, 9.914, 10.052], [4.77, 3.497, 5.546], [6.082, 5.341, 11.987], [9.903, 1.139, 10.01], [7.941, 0.696, 14.973], [8.081, 8.376, 7.041], [1.217, 0.791, 8.378], [6.518, 6.14, 10.559], [1.856, 8.238, 7.559], [9.405, 7.292, 13.578], [0.476, 0.025, 9.547], [8.982, 2.022, 6.76], [10.392, 9.069, 9.011], [5.232, 3.837, 11.926], [5.576, 8.53, 10.166], [7.277, 4.884, 12.931], [2.26, 1.358, 7.276], [3.602, 4.779, 7.545], [3.718, 9.927, 8.769], [1.622, 7.788, 14.683], [2.317, 4.683, 5.353], [7.826, 2.551, 10.43], [2.659, 0.438, 11.806], [7.567, 8.204, 8.601], [1.594, 2.268, 6.127], [10.159, 4.002, 5.516], [4.715, 6.122, 5.624], [6.066, 3.047, 6.43], [2.69, 4.049, 12.525], [5.659, 0.73, 10.042], [0.318, 7.854, 8.035], [0.245, 6.421, 8.808], [1.366, 10.348, 10.912], [8.157, 9.908, 6.5], [2.222, 9.003, 15.605], [4.162, 3.597, 8.487], [2.098, 0.468, 13.299], [4.289, 6.846, 14.089], [7.372, 3.883, 5.905], [3.384, 2.216, 8.088], [7.768, 0.681, 8.642], [3.17, 9.232, 7.393], [5.41, 7.195, 6.634], [3.747, 4.066, 9.945], [5.046, 6.377, 12.71], [9.206, 0.48, 15.957], [5.585, 6.609, 8.149], [2.811, 0.039, 6.499], [3.871, 9.887, 11.45], [9.612, 7.793, 6.914], [8.996, 4.578, 7.79], [4.389, 8.449, 6.702], [5.712, 3.369, 8.002], [3.828, 1.36, 15.537], [4.284, 0.238, 23.218], [7.145, 3.803, 17.905], [5.756, 0.239, 21.833], [8.822, 1.121, 19.217], [2.991, 8.996, 23.59], [8.276, 7.238, 21.639], [5.981, 0.238, 17.454], [10.248, 10.362, 19.172], [2.548, 5.28, 16.595], [8.279, 3.738, 21.64], [4.331, 2.15, 19.437], [4.284, 3.739, 23.221], [6.868, 5.492, 22.125], [2.095, 5.513, 20.0], [3.019, 7.31, 19.523], [5.751, 7.24, 21.831], [0.185, 1.988, 23.641], [0.184, 8.99, 23.644], [5.855, 1.15, 15.548], [3.707, 9.8, 18.763], [2.624, 3.622, 19.413], [1.712, 8.773, 19.987], [9.637, 2.812, 19.475], [3.03, 0.24, 21.632], [5.432, 8.988, 23.646], [1.609, 0.935, 17.297], [9.536, 3.738, 23.221], [9.322, 3.508, 14.845], [1.617, 5.493, 22.119], [6.861, 1.862, 19.893], [2.782, 6.97, 17.579], [2.785, 7.327, 13.651], [1.621, 1.991, 22.118], [0.5, 7.242, 21.828], [8.944, 6.491, 19.131], [6.871, 1.989, 22.126], [4.126, 4.436, 18.234], [1.503, 3.976, 17.801], [8.698, 4.519, 19.024], [2.07, 0.458, 15.418], [5.756, 3.74, 21.834], [9.103, 1.591, 17.188], [1.62, 8.991, 22.117], [0.505, 0.24, 21.828], [0.182, 5.49, 23.644], [5.429, 5.49, 23.647], [1.7, 3.688, 15.305], [5.734, 3.645, 19.216], [9.534, 7.24, 23.221], [8.282, 0.233, 21.64], [1.696, 1.94, 20.008], [4.056, 5.578, 15.168], [6.778, 5.272, 19.99], [1.736, 0.148, 19.115], [3.028, 3.741, 21.637], [9.538, 0.237, 23.22], [8.242, 5.492, 23.594], [8.245, 1.991, 23.596], [5.327, 0.286, 19.323], [2.988, 5.495, 23.59], [9.367, 9.522, 16.518], [7.084, 7.456, 17.443], [6.869, 8.989, 22.124], [3.024, 7.249, 21.635], [0.503, 3.742, 21.828], [2.992, 1.992, 23.59], [4.281, 7.241, 23.219], [5.432, 1.989, 23.647], [6.979, 7.32, 19.353], [4.957, 7.276, 19.164], [8.242, 8.989, 23.597], [0.004, 3.121, 16.351], [8.476, 8.449, 12.925], [9.592, 7.384, 17.031], [0.255, 8.352, 14.0], [6.137, 3.043, 15.145], [3.886, 3.375, 14.362], [7.636, 4.861, 15.573], [0.047, 1.017, 15.12], [9.867, 10.266, 12.755], [7.498, 2.502, 13.14], [6.74, 9.275, 19.926], [4.92, 8.286, 17.0], [1.207, 6.486, 15.592], [6.37, 9.204, 12.901], [7.761, 0.227, 11.507], [0.474, 4.298, 13.238], [9.521, 4.705, 17.204], [5.777, 0.744, 13.647]]}, "structure_after_r2SCAN": {"cell_angstrom": [10.5, 10.5, 29.0], "elements": "O Si Si Si O O O Si O O O Si Si O Si O Si Si Si O Si O O Si O O O Si Si O O O O O Si O O Si O O Si O O O O Si O O Si O O O O Si O Si O O O Si Si O O Si O O O O O O O O Hf O O Hf O O O O Hf O O Hf Hf O Hf O O O Hf O Hf O O O O O Hf O Hf O O O Hf O O Hf O O Hf Hf O O Hf O O O O Hf Hf O O O O Hf O Hf O O Hf O O O Hf O O O Hf O Hf O O Hf O La O O Ca Ca O Ca La O Ca O Ca O Ca O O", "tags": "11100011111001000110111001011001110001011000001100101011000001110010000121212211121221122211111221212111221211112122221122111122221211222222112111111111111111111", "positions_angstrom": [[3.296, 1.963, 11.257], [3.657, 3.554, 11.42], [6.357, 7.363, 9.382], [1.159, 3.825, 6.142], [6.919, 7.622, 6.157], [6.469, 1.469, 6.379], [10.23, 3.945, 9.988], [9.485, 2.621, 10.591], [9.752, 2.588, 12.167], [8.76, 7.092, 14.858], [5.192, 8.342, 14.618], [8.874, 3.632, 6.467], [10.361, 4.846, 8.642], [10.113, 6.402, 12.627], [3.841, 4.795, 5.946], [1.033, 4.197, 7.728], [7.846, 0.888, 7.056], [7.244, 1.081, 10.121], [4.712, 9.972, 10.042], [4.77, 3.497, 5.546], [6.033, 5.519, 11.985], [9.909, 1.139, 10.036], [7.891, 0.981, 14.893], [8.081, 8.376, 7.041], [1.217, 0.791, 8.378], [6.506, 6.214, 10.544], [1.856, 8.238, 7.559], [9.447, 7.571, 13.448], [0.481, 0.025, 9.547], [8.982, 2.022, 6.76], [10.392, 9.069, 9.011], [5.206, 4.006, 11.94], [5.575, 8.597, 10.127], [7.239, 5.109, 12.93], [2.26, 1.358, 7.276], [3.602, 4.779, 7.545], [3.718, 9.927, 8.769], [1.63, 8.178, 14.601], [2.317, 4.683, 5.353], [7.84, 2.655, 10.309], [2.677, 0.546, 11.775], [7.567, 8.204, 8.601], [1.594, 2.268, 6.127], [10.159, 4.002, 5.516], [4.715, 6.122, 5.624], [6.066, 3.047, 6.43], [2.647, 4.171, 12.459], [5.63, 0.811, 9.969], [0.318, 7.854, 8.035], [0.245, 6.421, 8.808], [1.416, 10.403, 10.88], [8.157, 9.908, 6.5], [2.201, 9.408, 15.52], [4.162, 3.597, 8.487], [2.058, 0.664, 13.236], [4.289, 7.172, 14.008], [7.372, 3.883, 5.905], [3.384, 2.216, 8.088], [7.768, 0.681, 8.642], [3.17, 9.232, 7.393], [5.41, 7.195, 6.634], [3.766, 4.124, 9.923], [4.991, 6.579, 12.651], [9.192, 0.87, 15.858], [5.585, 6.609, 8.149], [2.811, 0.039, 6.499], [3.901, 9.995, 11.457], [9.612, 7.793, 6.914], [8.996, 4.578, 7.79], [4.389, 8.449, 6.702], [5.712, 3.369, 8.002], [3.773, 1.72, 15.448], [4.196, 0.884, 23.064], [7.008, 4.366, 17.761], [5.669, 0.885, 21.679], [8.658, 1.582, 19.108], [2.904, 9.642, 23.436], [8.189, 7.883, 21.485], [5.928, 0.731, 17.402], [10.161, 10.935, 19.091], [2.537, 5.754, 16.546], [8.192, 4.384, 21.486], [4.212, 2.724, 19.278], [4.196, 4.384, 23.067], [6.781, 6.137, 21.971], [2.043, 6.166, 19.851], [2.982, 7.976, 19.367], [5.664, 7.886, 21.677], [0.097, 2.634, 23.487], [0.097, 9.636, 23.49], [5.792, 1.508, 15.475], [3.61, 10.346, 18.676], [2.534, 4.236, 19.321], [1.61, 9.38, 19.845], [9.476, 3.275, 19.335], [2.943, 0.885, 21.479], [5.344, 9.633, 23.492], [1.491, 1.504, 17.17], [9.448, 4.384, 23.068], [9.338, 3.837, 14.78], [1.53, 6.139, 21.965], [6.728, 2.478, 19.765], [2.806, 7.496, 17.447], [2.806, 7.714, 13.581], [1.534, 2.636, 21.964], [0.412, 7.888, 21.674], [8.899, 6.976, 19.017], [6.784, 2.634, 21.972], [4.02, 4.995, 18.077], [1.387, 4.556, 17.737], [8.581, 5.018, 18.922], [1.999, 0.845, 15.332], [5.668, 4.386, 21.68], [9.025, 1.996, 17.058], [1.533, 9.637, 21.963], [0.418, 0.886, 21.674], [0.095, 6.136, 23.49], [5.342, 6.136, 23.493], [1.683, 4.071, 15.272], [5.626, 4.236, 19.085], [9.446, 7.885, 23.067], [8.194, 0.878, 21.487], [1.579, 2.571, 19.868], [4.032, 5.947, 15.101], [6.683, 5.871, 19.834], [1.622, 0.758, 19.013], [2.941, 4.387, 21.483], [9.451, 0.882, 23.066], [8.155, 6.137, 23.441], [8.157, 2.637, 23.442], [5.204, 0.869, 19.238], [2.901, 6.141, 23.436], [9.461, 9.931, 16.433], [7.096, 8.078, 17.348], [6.782, 9.635, 21.97], [2.937, 7.894, 21.481], [0.416, 4.387, 21.675], [2.905, 2.638, 23.436], [4.193, 7.887, 23.065], [5.345, 2.634, 23.493], [6.966, 7.923, 19.242], [4.941, 7.887, 19.046], [8.155, 9.634, 23.443], [-0.01, 3.533, 16.335], [8.537, 8.707, 12.748], [9.571, 7.765, 16.894], [0.267, 8.664, 13.868], [6.106, 3.365, 15.057], [3.833, 3.766, 14.356], [7.635, 5.175, 15.426], [0.005, 1.378, 14.972], [9.898, 10.566, 12.711], [7.45, 2.723, 13.069], [6.706, 9.905, 19.796], [4.932, 8.762, 16.88], [1.19, 6.905, 15.522], [6.46, 9.492, 12.944], [7.693, 0.441, 11.514], [0.437, 4.488, 13.162], [9.424, 5.12, 17.109], [5.728, 1.039, 13.584]]}, "run_times": ["melt and quench of 2 cells with the learned potential PET-MAD, 64 runs (161 atoms): 1,942 to 5,912 s each on 4 vCPUs (AMD EPYC, Intel Xeon).", "r²SCAN relaxation, 128 runs (161 atoms): 113 to 760 s each on 16 vCPUs (AMD EPYC, Intel Xeon).", "HSE06 single point, 4 runs (161 atoms): 579 to 783 s each on 16 vCPUs (AMD EPYC, Intel Xeon)."]}